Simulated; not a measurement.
{"series": "Core levels after adsorption of Ti(NMe2)4 on Ru(0001)", "what_changes": "how the surface is ended", "about": "These values are gathered from the members' own records, and the series may have further members that aren't given here. A pair of members is compared in the methods that have both. The methods disagree on it if two put it in opposite orders, each by more than any stated margin, and it's otherwise too close to tell if one is within that margin. Signs are counted likewise. A percentage is null where the mean size is within the margin. Agreement between methods doesn't show that they're right.", "quantities": [{"quantity": "Ti 2p3/2 binding energy from the Fermi level, in eV", "methods_and_checks": ["Plane-wave PAW DFT in VASP 6.6.1, as the difference of total energies with and without a core hole, corrected on a surface for the hole's periodic images. Each functional takes the same structure, which r²SCAN+rVV10 in our DFT code relaxed, mostly from a learned potential's proposal. Each element's binding energies are tied to one measured line, so the functionals' agreement on their size shows little, and it's their changes between members that test them. The runs have a frozen core, and on our test molecules r²SCAN's 2p shifts of Al, Si, P and S were on average 6 to 7% larger than all-electron PySCF's, by up to 0.6 eV, and some metals' were off by as large a share or more. A small shift whose initial- and final-state parts nearly cancel can be off by a larger one. A member with unlike atoms of an element gives the sort that its note names. Unless the quantity names an element, that atom can be of another element from one member to the next, as the one that binds comes first. Outside metals each face has its own zero, its vacuum level, so a change of binding energy between faces includes that of their potentials, and spectra wouldn't show it as it stands. Members can differ in their site and coverage, and their own records have the known errors."], "members": [{"member": "bare Ru(0001)", "note": "2p3/2 of Ti in Ti(NMe2)4, bonded to 4 N, and to Ru of the surface; its own record has a doubt; its sort is unchecked against measurements. The runs have no spin, and for such a Ti cases with and without spin compare poorly.", "RPBE": 454.93, "PBEsol": 454.87}, {"member": "Ru(0001), with a quarter layer of O in hcp hollows (2×2)", "note": "2p3/2 of Ti in Ti(NMe2)4, bonded to 4 N, and to O of the surface; its own record has a doubt; its sort is unchecked against measurements. The runs have no spin, and for such a Ti cases with and without spin compare poorly.", "RPBE": 455.35, "PBEsol": 455.26}]}, {"quantity": "shift from free Ti(NMe2)4's Ti bonded to 4 N, in eV", "methods_and_checks": ["Plane-wave PAW DFT in VASP 6.6.1, as the difference of total energies with and without a core hole, corrected on a surface for the hole's periodic images. Each functional takes the same structure, which r²SCAN+rVV10 in our DFT code relaxed, mostly from a learned potential's proposal. Each element's binding energies are tied to one measured line, so the functionals' agreement on their size shows little, and it's their changes between members that test them. The runs have a frozen core, and on our test molecules r²SCAN's 2p shifts of Al, Si, P and S were on average 6 to 7% larger than all-electron PySCF's, by up to 0.6 eV, and some metals' were off by as large a share or more. A small shift whose initial- and final-state parts nearly cancel can be off by a larger one. A member with unlike atoms of an element gives the sort that its note names. Unless the quantity names an element, that atom can be of another element from one member to the next, as the one that binds comes first. Outside metals each face has its own zero, its vacuum level, so a change of binding energy between faces includes that of their potentials, and spectra wouldn't show it as it stands. Members can differ in their site and coverage, and their own records have the known errors."], "members": [{"member": "bare Ru(0001)", "note": "2p3/2 of Ti in Ti(NMe2)4, bonded to 4 N, and to Ru of the surface; counted from free Ti(NMe2)4's Ti bonded to 4 N; its own record has a doubt; its sort is unchecked against measurements. The runs have no spin, and for such a Ti cases with and without spin compare poorly.", "RPBE": -0.6, "PBEsol": -0.26}, {"member": "Ru(0001), with a quarter layer of O in hcp hollows (2×2)", "note": "2p3/2 of Ti in Ti(NMe2)4, bonded to 4 N, and to O of the surface; counted from free Ti(NMe2)4's Ti bonded to 4 N; its own record has a doubt; its sort is unchecked against measurements. The runs have no spin, and for such a Ti cases with and without spin compare poorly.", "RPBE": -0.02, "PBEsol": 0.26}]}, {"quantity": "N 1s binding energy from the Fermi level, in eV", "methods_and_checks": ["Plane-wave PAW DFT in VASP 6.6.1, as the difference of total energies with and without a core hole, corrected on a surface for the hole's periodic images. Each functional takes the same structure, which r²SCAN+rVV10 in our DFT code relaxed, mostly from a learned potential's proposal. Each element's binding energies are tied to one measured line, so the functionals' agreement on their size shows little, and it's their changes between members that test them. The runs have a frozen core, and on our test molecules r²SCAN's 2p shifts of Al, Si, P and S were on average 6 to 7% larger than all-electron PySCF's, by up to 0.6 eV, and some metals' were off by as large a share or more. A small shift whose initial- and final-state parts nearly cancel can be off by a larger one. A member with unlike atoms of an element gives the sort that its note names. Unless the quantity names an element, that atom can be of another element from one member to the next, as the one that binds comes first. Outside metals each face has its own zero, its vacuum level, so a change of binding energy between faces includes that of their potentials, and spectra wouldn't show it as it stands. Members can differ in their site and coverage, and their own records have the known errors."], "members": [{"member": "bare Ru(0001)", "note": "1s of N in Ti(NMe2)4, bonded to 2 C and Ti, and to Ru of the surface; its sort is unchecked against measurements", "r²SCAN": 398.65, "RPBE": 398.65, "PBEsol": 398.79}, {"member": "Ru(0001), with a quarter layer of O in hcp hollows (2×2)", "note": "1s of N in Ti(NMe2)4, bonded to 2 C and Ti, and to Ru of the surface; its sort is unchecked against measurements", "r²SCAN": 398.03, "RPBE": 398.07, "PBEsol": 398.22}], "agreement": {"all methods": {"on_each_member's_sign": {"agree": 2, "disagree": 0}, "on_each_pair's_order": {"agree": 1, "disagree": 0}}, "RPBE against r²SCAN": {"on_each_member's_sign": {"agree": 2, "disagree": 0}, "on_each_pair's_order": {"agree": 1, "disagree": 0}, "mean_difference": 0.02, "mean_absolute_difference_as_percent_of_the_mean_size": 0.0, "mean_absolute_difference_in_changes_between_members_as_percent_of_their_mean_size": 6.5}, "PBEsol against r²SCAN": {"on_each_member's_sign": {"agree": 2, "disagree": 0}, "on_each_pair's_order": {"agree": 1, "disagree": 0}, "mean_difference": 0.165, "mean_absolute_difference_as_percent_of_the_mean_size": 0.0, "mean_absolute_difference_in_changes_between_members_as_percent_of_their_mean_size": 8.1}}}, {"quantity": "shift from free Ti(NMe2)4's N bonded to 2 C and Ti, in eV", "methods_and_checks": ["Plane-wave PAW DFT in VASP 6.6.1, as the difference of total energies with and without a core hole, corrected on a surface for the hole's periodic images. Each functional takes the same structure, which r²SCAN+rVV10 in our DFT code relaxed, mostly from a learned potential's proposal. Each element's binding energies are tied to one measured line, so the functionals' agreement on their size shows little, and it's their changes between members that test them. The runs have a frozen core, and on our test molecules r²SCAN's 2p shifts of Al, Si, P and S were on average 6 to 7% larger than all-electron PySCF's, by up to 0.6 eV, and some metals' were off by as large a share or more. A small shift whose initial- and final-state parts nearly cancel can be off by a larger one. A member with unlike atoms of an element gives the sort that its note names. Unless the quantity names an element, that atom can be of another element from one member to the next, as the one that binds comes first. Outside metals each face has its own zero, its vacuum level, so a change of binding energy between faces includes that of their potentials, and spectra wouldn't show it as it stands. Members can differ in their site and coverage, and their own records have the known errors."], "members": [{"member": "bare Ru(0001)", "note": "1s of N in Ti(NMe2)4, bonded to 2 C and Ti, and to Ru of the surface; counted from free Ti(NMe2)4's N bonded to 2 C and Ti; its sort is unchecked against measurements", "r²SCAN": 0.86, "RPBE": 0.75, "PBEsol": 0.97}, {"member": "Ru(0001), with a quarter layer of O in hcp hollows (2×2)", "note": "1s of N in Ti(NMe2)4, bonded to 2 C and Ti, and to Ru of the surface; counted from free Ti(NMe2)4's N bonded to 2 C and Ti; its sort is unchecked against measurements", "r²SCAN": 0.4, "RPBE": 0.32}]}, {"quantity": "C 1s binding energy from the Fermi level, in eV", "methods_and_checks": ["Plane-wave PAW DFT in VASP 6.6.1, as the difference of total energies with and without a core hole, corrected on a surface for the hole's periodic images. Each functional takes the same structure, which r²SCAN+rVV10 in our DFT code relaxed, mostly from a learned potential's proposal. Each element's binding energies are tied to one measured line, so the functionals' agreement on their size shows little, and it's their changes between members that test them. The runs have a frozen core, and on our test molecules r²SCAN's 2p shifts of Al, Si, P and S were on average 6 to 7% larger than all-electron PySCF's, by up to 0.6 eV, and some metals' were off by as large a share or more. A small shift whose initial- and final-state parts nearly cancel can be off by a larger one. A member with unlike atoms of an element gives the sort that its note names. Unless the quantity names an element, that atom can be of another element from one member to the next, as the one that binds comes first. Outside metals each face has its own zero, its vacuum level, so a change of binding energy between faces includes that of their potentials, and spectra wouldn't show it as it stands. Members can differ in their site and coverage, and their own records have the known errors."], "members": [{"member": "bare Ru(0001)", "note": "1s of C in Ti(NMe2)4, bonded to 3 H and N; its sort is unchecked against measurements", "r²SCAN": 285.44, "RPBE": 285.36, "PBEsol": 285.31}, {"member": "Ru(0001), with a quarter layer of O in hcp hollows (2×2)", "note": "1s of C in Ti(NMe2)4, bonded to 3 H and N; its sort is unchecked against measurements", "r²SCAN": 285.23, "RPBE": 285.18, "PBEsol": 285.13}], "agreement": {"all methods": {"on_each_member's_sign": {"agree": 2, "disagree": 0}, "on_each_pair's_order": {"agree": 1, "disagree": 0}}, "RPBE against r²SCAN": {"on_each_member's_sign": {"agree": 2, "disagree": 0}, "on_each_pair's_order": {"agree": 1, "disagree": 0}, "mean_difference": -0.065, "mean_absolute_difference_as_percent_of_the_mean_size": 0.0, "mean_absolute_difference_in_changes_between_members_as_percent_of_their_mean_size": 14.3}, "PBEsol against r²SCAN": {"on_each_member's_sign": {"agree": 2, "disagree": 0}, "on_each_pair's_order": {"agree": 1, "disagree": 0}, "mean_difference": -0.115, "mean_absolute_difference_as_percent_of_the_mean_size": 0.0, "mean_absolute_difference_in_changes_between_members_as_percent_of_their_mean_size": 14.3}}}, {"quantity": "shift from free Ti(NMe2)4's C bonded to 3 H and N, in eV", "methods_and_checks": ["Plane-wave PAW DFT in VASP 6.6.1, as the difference of total energies with and without a core hole, corrected on a surface for the hole's periodic images. Each functional takes the same structure, which r²SCAN+rVV10 in our DFT code relaxed, mostly from a learned potential's proposal. Each element's binding energies are tied to one measured line, so the functionals' agreement on their size shows little, and it's their changes between members that test them. The runs have a frozen core, and on our test molecules r²SCAN's 2p shifts of Al, Si, P and S were on average 6 to 7% larger than all-electron PySCF's, by up to 0.6 eV, and some metals' were off by as large a share or more. A small shift whose initial- and final-state parts nearly cancel can be off by a larger one. A member with unlike atoms of an element gives the sort that its note names. Unless the quantity names an element, that atom can be of another element from one member to the next, as the one that binds comes first. Outside metals each face has its own zero, its vacuum level, so a change of binding energy between faces includes that of their potentials, and spectra wouldn't show it as it stands. Members can differ in their site and coverage, and their own records have the known errors."], "members": [{"member": "bare Ru(0001)", "note": "1s of C in Ti(NMe2)4, bonded to 3 H and N; counted from free Ti(NMe2)4's C bonded to 3 H and N (the mean of 8 such atoms, at 290.83 eV in r²SCAN, which lie from 290.77 to 290.88); its sort is unchecked against measurements", "r²SCAN": -0.34, "PBEsol": -0.32}, {"member": "Ru(0001), with a quarter layer of O in hcp hollows (2×2)", "note": "1s of C in Ti(NMe2)4, bonded to 3 H and N; counted from free Ti(NMe2)4's C bonded to 3 H and N (the mean of 8 such atoms, at 290.83 eV in r²SCAN, which lie from 290.77 to 290.88); its sort is unchecked against measurements", "r²SCAN": -0.39, "RPBE": -0.54, "PBEsol": -0.36}]}, {"quantity": "shift from the substrate's own line, of a surface atom that the species has changed, in eV", "methods_and_checks": ["Plane-wave PAW DFT in VASP 6.6.1, as the difference of total energies with and without a core hole, corrected on a surface for the hole's periodic images. Each functional takes the same structure, which r²SCAN+rVV10 in our DFT code relaxed, mostly from a learned potential's proposal. Each element's binding energies are tied to one measured line, so the functionals' agreement on their size shows little, and it's their changes between members that test them. The runs have a frozen core, and on our test molecules r²SCAN's 2p shifts of Al, Si, P and S were on average 6 to 7% larger than all-electron PySCF's, by up to 0.6 eV, and some metals' were off by as large a share or more. A small shift whose initial- and final-state parts nearly cancel can be off by a larger one. A member with unlike atoms of an element gives the sort that its note names. Unless the quantity names an element, that atom can be of another element from one member to the next, as the one that binds comes first. Outside metals each face has its own zero, its vacuum level, so a change of binding energy between faces includes that of their potentials, and spectra wouldn't show it as it stands. Members can differ in their site and coverage, and their own records have the known errors."], "members": [{"member": "bare Ru(0001)", "note": "3d5/2 of surface Ru bonded to 9 Ru, and to N and Ti of the species; its sort is unchecked against measurements", "r²SCAN": -0.19, "RPBE": -0.18, "PBEsol": -0.17}, {"member": "Ru(0001), with a quarter layer of O in hcp hollows (2×2)", "note": "3d5/2 of surface Ru bonded to O and 9 Ru, and to N of the species; its sort is unchecked against measurements", "r²SCAN": 0.18, "RPBE": 0.16, "PBEsol": 0.18}], "agreement": {"all methods": {"on_each_member's_sign": {"agree": 2, "disagree": 0}, "on_each_pair's_order": {"agree": 1, "disagree": 0}}, "RPBE against r²SCAN": {"on_each_member's_sign": {"agree": 2, "disagree": 0}, "on_each_pair's_order": {"agree": 1, "disagree": 0}, "mean_difference": -0.005, "mean_absolute_difference_as_percent_of_the_mean_size": 8.1, "mean_absolute_difference_in_changes_between_members_as_percent_of_their_mean_size": 8.1}, "PBEsol against r²SCAN": {"on_each_member's_sign": {"agree": 2, "disagree": 0}, "on_each_pair's_order": {"agree": 1, "disagree": 0}, "mean_difference": 0.01, "mean_absolute_difference_as_percent_of_the_mean_size": 5.4, "mean_absolute_difference_in_changes_between_members_as_percent_of_their_mean_size": 5.4}}}]}